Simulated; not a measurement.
{"formula": "LaCoIn", "space_group": "C2/m", "property": "magnetic ground state among collinear orders", "method": {"name": "r²SCAN", "program": "dft", "known_error": "On metals of V to Ni other than oxides and halides in our tests, it told rightly whether a magnet has a net moment or is an antiferromagnet in 82 of 96, made strong magnets' net moments 14% too large on average, and gave moments to 13 of 22 that have no magnetic order. Its competing phases and elements may have used any of our builds. Put on one zero, their energies agreed within 0.13 meV per atom in nine of ten, but about one magnetic run in fifty ended in another state."}, "notes": ["The moments are spins alone, and a site's is that within a sphere whose radius is about 0.4 of its atom's shortest bond.", "r²SCAN puts the magnetic metals Cr, Fe and Co too low in energy beside many of their compounds, so one that has been made can seem unstable, most of all where that element is among its competing phases.", "Plain r²SCAN's moments in the antiferromagnetic metals that we tested were about right where the measured ones are large, but 1 to 2 μB too high where those are about 2 μB or less. Plain r²SCAN also gives moments, small or large, to many metals that have no magnetic order."], "caution": "Some of these results are doubtful; see the notes after them.", "values": {"magnetic_order": "antiferromagnetic", "kind_of_order_is_decided_in_this_method": true, "net_moment_μB_per_formula_unit": 0.0, "site_moments_μB": {"Co": [0.82, -0.82]}, "list_of_orders": [{"order": "the ground state's order (spins opposed in none of the Co–Co pairs at 2.63 Å, all at 5.03 Å and all at 5.15 Å)", "energy_meV_per_magnetic_atom": -4.8}, {"order": "spins opposed in none of the Co–Co pairs at 2.63 Å, all at 5.03 Å and none at 5.15 Å", "energy_meV_per_magnetic_atom": -1.8}, {"order": "spins opposed in none of the Co–Co pairs at 2.63 Å, none at 5.03 Å and all at 5.15 Å", "energy_meV_per_magnetic_atom": -0.2}, {"order": "parallel spins", "energy_meV_per_magnetic_atom": 0}, {"order": "spins opposed in all of the Co–Co pairs at 2.63 Å, all at 5.03 Å and all at 5.15 Å (0.2 μB on Co)", "energy_meV_per_magnetic_atom": 3.1}]}, "structure": {"cell": {"a": 11.979, "b": 4.566, "c": 5.059, "beta": 101.81}, "sites": [["La", "4i", 0.1324, 0, 0.3103], ["Co", "4i", 0.2037, 0, 0.9071], ["In", "4i", 0.4159, 0, 0.2056]], "relaxed_in": "r²SCAN", "starting_structure": "a calculated one from the Alexandria database"}, "ground_state": {"method": "r²SCAN", "program": "dft", "energy_above_hull_meV_per_atom": 111}, "notes_on_the_results": {"notes": ["By their coarse meshes of k-points, the list's energies can be several meV off.", "Spins are parallel out to 4.57 Å, and opposed in all of the Co–Co pairs at 5.03 Å and in all at 5.06 Å.", "This is the lowest state found from 14 collinear starts. The list's distances and energies, per Co, are from rougher runs with fewer k-points, on the structure relaxed from parallel spins. With the full k-points, and relaxed only where that promised a gain, this state lies 5.3 meV per Co below parallel spins. Relaxing this order promised next to no gain, so its structure is the one to which the parallel start relaxed. The list leaves out further states, from +3.6 up."]}}